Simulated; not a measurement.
{"formula": "ZnGa2Al4", "space_group": "P2_1/m", "property": "electric field gradients and quadrupole couplings", "method": {"name": "r²SCAN", "program": "dft", "known_error": "In our tests on 74 crystals, 83 quadrupole couplings of various elements lay typically 10% from the measured ones, and within 25% four times in five, though small ones can be far off."}, "notes": ["The gradients are for atoms at rest. Vzz is the tensor's principal value of largest size. A coupling is the size of eQVzz/h, for the isotope's tabulated quadrupole moment Q (Stone, IAEA, INDC(NDS)-0833, 2021). A site's number counts its element's sites in the structure's order."], "caution": "Some of these results are doubtful; see the notes after them.", "structure": {"cell": {"a": 6.74, "b": 5.617, "c": 6.854, "beta": 114.96}, "sites": [["Zn", "2e", 0.2676, 0.25, 0.0668], ["Ga", "2e", 0.4964, 0.25, 0.4919], ["Ga", "2e", 0.7377, 0.25, 0.9291], ["Al", "2e", 0.0652, 0.25, 0.3325], ["Al", "2e", 0.9362, 0.25, 0.6627], ["Al", "4f", 0.3246, 0.001, 0.7497]], "relaxed_in": "r²SCAN", "starting_structure": "a calculated one from the Alexandria database"}, "values": {"sites": {"Zn": {"Vzz_1e21_V_per_m2": -2.2, "asymmetry": 0.06, "isotope": "67Zn", "quadrupole_coupling_size_MHz": 6.5, "highest_NQR_line_MHz": 1.95}, "Ga1": {"Vzz_1e21_V_per_m2": -2.53, "asymmetry": 0.85, "isotope": "69Ga", "quadrupole_coupling_size_MHz": 10.5, "highest_NQR_line_MHz": 5.82}, "Ga2": {"Vzz_1e21_V_per_m2": -2.75, "asymmetry": 0.58, "isotope": "69Ga", "quadrupole_coupling_size_MHz": 11.4, "highest_NQR_line_MHz": 6.0}, "Al1": {"Vzz_1e21_V_per_m2": 0.65, "asymmetry": 0.85, "Vzz_axis": "towards a neighbouring Ga", "isotope": "27Al", "quadrupole_coupling_size_MHz": 2.29, "highest_NQR_line_MHz": 0.621}, "Al2": {"Vzz_1e21_V_per_m2": 0.56, "asymmetry": 0.39, "Vzz_axis": "towards a neighbouring Zn", "isotope": "27Al", "quadrupole_coupling_size_MHz": 1.98, "highest_NQR_line_MHz": 0.579}, "Al3": {"Vzz_1e21_V_per_m2": 0.57, "asymmetry": 0.88, "Vzz_axis": "at 49° to its shortest bond (to Zn)", "isotope": "27Al", "quadrupole_coupling_size_MHz": 2.04, "highest_NQR_line_MHz": 0.55}}}, "ground_state": {"method": "r²SCAN", "program": "dft", "energy_above_hull_meV_per_atom": 116, "magnetic_order": "none"}, "notes_on_the_results": {"notes": ["At Al1, a coarser mesh of k-points changes the gradient by 5%.", "At Al3, a coarser mesh of k-points changes the gradient by 9%.", "By Löwdin's projections, Al1's p orbital along the axis of Vzz holds 0.67 electrons, and the two across it 0.72 each on average; Al2's p orbital along the axis of Vzz holds 0.73 electrons, and the two across it 0.68 each on average; Al3's p orbital along the axis of Vzz holds 0.68 electrons, and the two across it 0.69 each on average. These counts move charge from anions to cations, so they compare only between sites with like neighbours, and to about 0.03 electron. In our tests an imbalance of under 0.2 electron followed the gradient poorly.", "At Zn, Ga1 and Ga2, a coarser mesh of k-points may change the gradient by up to a quarter, or by 0.04 × 10²¹ V/m² where it is small.", "Where the asymmetry is near 1, Vzz's sign and axis say little.", "The remaining notes are on the crystal's structure and ground state.", "The crystal's relaxation moved far from the starting structure.", "Another structure of this formula, one from Alexandria in space group R-3m, lies 50 meV per atom below the crystal."]}, "run_times": {"this_property": ["r²SCAN single point with electric field gradients, 2 runs (14 atoms): 8 s (360 k-points) and 21 s (768 k-points) on 16 vCPUs (Intel Xeon).", "r²SCAN single point (14 atoms, 360 k-points): 8 s on 16 vCPUs (AMD EPYC).", "Together these used 9.9 vCPU-minutes."]}}